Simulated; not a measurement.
{"material": "amorphous Al₀.₇B₀.₃O₀.₉₁N₀.₃₉ on GaN", "family": "amorphous insulators on GaN and silicon carbide", "design": {"channel": "GaN", "host": "Al", "guest": "B", "share": 0.3, "nitrogen": 0.3}, "what": "one periodic stack of amorphous Al₀.₇B₀.₃O₀.₉₁N₀.₃₉ and GaN(0001), with two interfaces", "formula": "Al42Ga120B18H18N146O60", "method": "Quenched from the melt with the learned potential PET-MAD, and partly relaxed in r²SCAN with the channel's inner planes held. The barriers use this stack's line-up, HSE06 edges for the channel, and dielectric-dependent PBE0 edges for the vibrating glass. The channel is two mirrored halves, whose backs are capped with hydrogen and face each other across a gap.", "check_against_measurements": {"summary": "Barriers for holes were compared with 18 photoemission values from three groups, mostly of simple oxides on GaN. A change of insulator within one group's values was 0.63 eV off, against 1.03 eV for predicting no change, but among the metal oxides alone it was hardly better than predicting no change. Barriers for electrons failed the same check (1.6 eV off, no better than no change), and oxynitrides, the interface's own dipole and the other properties are unchecked.", "properties": {"barrier for holes": {"bar": "missed, with an error in a change of 0.63 eV, where 0.5 was allowed and predicting no change gives 1.03", "least_change_taken_as_resolved": "0.65 eV"}}, "failed": {"barrier for electrons": "an error in a change of 1.63 eV, against a bar of 0.50 and 1.60 for predicting no change"}}, "known_limit": "Against 12 measured cases on GaN and SiC, ten of this method's conduction edges were within about 0.8 eV, as often high as low. MgO's was about 3 eV too low, and that of an oxide of Al and Ti 1.5 eV too high. So a change in the barrier for electrons between insulators was no better than predicting none.", "caveats": ["By our own rule, a cell is partly crystallised if its cations' strongest Bragg peak is over half a perfect crystal's. Glassy ones have 0.15 to 0.4 of it, and some lie between.", "The hybrid's gaps of these glasses can miss those of real films by about 2 eV either way. Silica's is 9.9 eV against a measured 8.9 (Afanas'ev and Stesmans, 2000), and MgO's barriers on GaN are 2.3 eV for holes and 0.1 for electrons, against a measured 1.2 and 2.8 (Supardan and colleagues, 2019)."], "against_photoemission": "This very pair wasn't compared. In the check's Al₂O₃ on GaN, the insulator's conduction edge over the channel's valence edge is 0.13 eV above the median of 3 series of measurements (whose values span 0.8 eV), and the barrier for holes is within 0.1 eV of the median of 2 series of measurements (whose values span 0.8 eV). Nitrogen moves the valence edge, and this design may miss by another amount.", "quench_ps": 13.8, "partly_crystallised": false, "strongest_bragg_peak_of_the_cations": 0.207, "barriers_ev": {"electrons": 2.155, "holes": 1.126}, "r2scan_gap_at_one_k_point_ev": 1.702, "largest_force_left_ev_angstrom": 0.109, "structure_from_learned_potential": {"lattice_angstrom": [[9.567, 5.524, 0.0], [-9.567, 5.524, 0.0], [0.0, 0.0, 46.902]], "sites_fractional": [["Ga", 0.0076, 0.5016, 0.5974], ["Ga", 0.1616, 0.8328, 0.6001], ["Ga", 0.9901, 0.996, 0.5988], ["Ga", 0.1701, 0.3298, 0.5962], ["Ga", 0.337, 0.6606, 0.5978], ["Ga", 0.3345, 0.1639, 0.595], ["Ga", 0.5098, 0.4954, 0.6027], ["Ga", 0.6638, 0.8378, 0.5966], ["Ga", 0.4911, 0.9992, 0.5992], ["Ga", 0.6682, 0.3332, 0.6007], ["Ga", 0.8343, 0.668, 0.6], ["Ga", 0.8294, 0.1736, 0.5976], ["N", 0.1707, 0.6702, 0.5858], ["N", 0.3265, 0.9947, 0.583], ["N", 0.1632, 0.1604, 0.5842], ["N", 0.3401, 0.4949, 0.5853], ["N", 0.4953, 0.8327, 0.584], ["N", 0.503, 0.3322, 0.5849], ["N", 0.6665, 0.6684, 0.5859], ["N", 0.8312, 0.0054, 0.5842], ["N", 0.6599, 0.1648, 0.5848], ["N", 0.8379, 0.5008, 0.5858], ["N", 0.9988, 0.8345, 0.5847], ["N", 0.0033, 0.3344, 0.5839], ["Ga", 0.1676, 0.6682, 0.5433], ["Ga", 0.3324, 0.9984, 0.5423], ["Ga", 0.1657, 0.165, 0.5425], ["Ga", 0.3355, 0.4995, 0.5433], ["Ga", 0.4994, 0.8339, 0.5427], ["Ga", 0.5013, 0.3344, 0.5432], ["Ga", 0.6664, 0.6663, 0.5438], ["Ga", 0.8335, 0.0008, 0.5427], ["Ga", 0.665, 0.1663, 0.5433], ["Ga", 0.8336, 0.5002, 0.5436], ["Ga", 0.0002, 0.8335, 0.5433], ["Ga", 0.0002, 0.3333, 0.5424], ["N", 0.0, 0.5, 0.5292], ["N", 0.1667, 0.8333, 0.5292], ["N", 0.0, 0.0, 0.5292], ["N", 0.1667, 0.3333, 0.5292], ["N", 0.3333, 0.6667, 0.5292], ["N", 0.3333, 0.1667, 0.5292], ["N", 0.5, 0.5, 0.5292], ["N", 0.6667, 0.8333, 0.5292], ["N", 0.5, 0.0, 0.5292], ["N", 0.6667, 0.3333, 0.5292], ["N", 0.8333, 0.6667, 0.5292], ["N", 0.8333, 0.1667, 0.5292], ["Ga", 0.0, 0.5, 0.4875], ["Ga", 0.1667, 0.8333, 0.4875], ["Ga", 0.0, 0.0, 0.4875], ["Ga", 0.1667, 0.3333, 0.4875], ["Ga", 0.3333, 0.6667, 0.4875], ["Ga", 0.3333, 0.1667, 0.4875], ["Ga", 0.5, 0.5, 0.4875], ["Ga", 0.6667, 0.8333, 0.4875], ["Ga", 0.5, 0.0, 0.4875], ["Ga", 0.6667, 0.3333, 0.4875], ["Ga", 0.8333, 0.6667, 0.4875], ["Ga", 0.8333, 0.1667, 0.4875], ["N", 0.1667, 0.6667, 0.4738], ["N", 0.3333, 1.0, 0.4738], ["N", 0.1667, 0.1667, 0.4738], ["N", 0.3333, 0.5, 0.4738], ["N", 0.5, 0.8333, 0.4738], ["N", 0.5, 0.3333, 0.4738], ["N", 0.6667, 0.6667, 0.4738], ["N", 0.8333, 1.0, 0.4738], ["N", 0.6667, 0.1667, 0.4738], ["N", 0.8333, 0.5, 0.4738], ["N", 0.0, 0.8333, 0.4738], ["N", 1.0, 0.3333, 0.4738], ["Ga", 0.1667, 0.6667, 0.4321], ["Ga", 0.3333, 1.0, 0.4321], ["Ga", 0.1667, 0.1667, 0.4321], ["Ga", 0.3333, 0.5, 0.4321], ["Ga", 0.5, 0.8333, 0.4321], ["Ga", 0.5, 0.3333, 0.4321], ["Ga", 0.6667, 0.6667, 0.4321], ["Ga", 0.8333, 1.0, 0.4321], ["Ga", 0.6667, 0.1667, 0.4321], ["Ga", 0.8333, 0.5, 0.4321], ["Ga", 0.0, 0.8333, 0.4321], ["Ga", 1.0, 0.3333, 0.4321], ["N", 0.0, 0.5, 0.4185], ["N", 0.1667, 0.8333, 0.4185], ["N", 0.0, 0.0, 0.4185], ["N", 0.1667, 0.3333, 0.4185], ["N", 0.3333, 0.6667, 0.4185], ["N", 0.3333, 0.1667, 0.4185], ["N", 0.5, 0.5, 0.4185], ["N", 0.6667, 0.8333, 0.4185], ["N", 0.5, 0.0, 0.4185], ["N", 0.6667, 0.3333, 0.4185], ["N", 0.8333, 0.6667, 0.4185], ["N", 0.8333, 0.1667, 0.4185], ["Ga", 0.0, 0.5, 0.3767], ["Ga", 0.1667, 0.8333, 0.3767], ["Ga", 0.0, 0.0, 0.3767], ["Ga", 0.1667, 0.3333, 0.3767], ["Ga", 0.3333, 0.6667, 0.3767], ["Ga", 0.3333, 0.1667, 0.3767], ["Ga", 0.5, 0.5, 0.3767], ["Ga", 0.6667, 0.8333, 0.3767], ["Ga", 0.5, 0.0, 0.3767], ["Ga", 0.6667, 0.3333, 0.3767], ["Ga", 0.8333, 0.6667, 0.3767], ["Ga", 0.8333, 0.1667, 0.3767], ["N", 0.1667, 0.6667, 0.3631], ["N", 0.3333, 1.0, 0.3631], ["N", 0.1667, 0.1667, 0.3631], ["N", 0.3333, 0.5, 0.3631], ["N", 0.5, 0.8333, 0.3631], ["N", 0.5, 0.3333, 0.3631], ["N", 0.6667, 0.6667, 0.3631], ["N", 0.8333, 1.0, 0.3631], ["N", 0.6667, 0.1667, 0.3631], ["N", 0.8333, 0.5, 0.3631], ["N", 0.0, 0.8333, 0.3631], ["N", 1.0, 0.3333, 0.3631], ["H", 0.3333, 1.0, 0.3413], ["H", 0.1667, 0.1667, 0.3413], ["H", 0.3333, 0.5, 0.3413], ["H", 0.5, 0.8333, 0.3413], ["H", 0.6667, 0.6667, 0.3413], ["H", 0.6667, 0.1667, 0.3413], ["H", 0.8333, 0.5, 0.3413], ["H", 0.0, 0.8333, 0.3413], ["H", 1.0, 0.3333, 0.3413], ["Ga", 0.9997, 0.4981, 0.0003], ["Ga", 0.1698, 0.834, 0.0018], ["Ga", 0.0095, 0.0021, 0.9985], ["Ga", 0.1721, 0.34, 0.9998], ["Ga", 0.3363, 0.6714, 0.0008], ["Ga", 0.3419, 0.1749, 0.9989], ["Ga", 0.5037, 0.5069, 0.0018], ["Ga", 0.6717, 0.8348, 0.0022], ["Ga", 0.506, 0.0026, 0.0009], ["Ga", 0.6719, 0.3314, 0.9987], ["Ga", 0.8364, 0.664, 0.0001], ["Ga", 0.835, 0.1608, 0.9981], ["N", 0.1671, 0.665, 0.0139], ["N", 0.3379, 0.0046, 0.0131], ["N", 0.1726, 0.173, 0.0129], ["N", 0.3349, 0.5042, 0.0142], ["N", 0.5031, 0.8348, 0.0142], ["N", 0.5063, 0.3387, 0.013], ["N", 0.6727, 0.6684, 0.0149], ["N", 0.8424, 0.0008, 0.0135], ["N", 0.6718, 0.1656, 0.0139], ["N", 0.8351, 0.4982, 0.0143], ["N", 0.0029, 0.8336, 0.0138], ["N", 0.0012, 0.3311, 0.013], ["Ga", 0.1662, 0.6658, 0.0556], ["Ga", 0.3342, 0.0012, 0.0552], ["Ga", 0.1673, 0.1674, 0.0548], ["Ga", 0.333, 0.5002, 0.0557], ["Ga", 0.5003, 0.8335, 0.0558], ["Ga", 0.5011, 0.3337, 0.055], ["Ga", 0.6679, 0.6668, 0.056], ["Ga", 0.8355, 0.0011, 0.0551], ["Ga", 0.668, 0.167, 0.0552], ["Ga", 0.8333, 0.4996, 0.0554], ["Ga", 0.9997, 0.8335, 0.0553], ["Ga", 0.9998, 0.3325, 0.0549], ["N", 0.0, 0.5, 0.069], ["N", 0.1667, 0.8333, 0.069], ["N", 0.0, 0.0, 0.069], ["N", 0.1667, 0.3333, 0.069], ["N", 0.3333, 0.6667, 0.069], ["N", 0.3333, 0.1667, 0.069], ["N", 0.5, 0.5, 0.069], ["N", 0.6667, 0.8333, 0.069], ["N", 0.5, 0.0, 0.069], ["N", 0.6667, 0.3333, 0.069], ["N", 0.8333, 0.6667, 0.069], ["N", 0.8333, 0.1667, 0.069], ["Ga", 0.0, 0.5, 0.1107], ["Ga", 0.1667, 0.8333, 0.1107], ["Ga", 0.0, 0.0, 0.1107], ["Ga", 0.1667, 0.3333, 0.1107], ["Ga", 0.3333, 0.6667, 0.1107], ["Ga", 0.3333, 0.1667, 0.1107], ["Ga", 0.5, 0.5, 0.1107], ["Ga", 0.6667, 0.8333, 0.1107], ["Ga", 0.5, 0.0, 0.1107], ["Ga", 0.6667, 0.3333, 0.1107], ["Ga", 0.8333, 0.6667, 0.1107], ["Ga", 0.8333, 0.1667, 0.1107], ["N", 0.1667, 0.6667, 0.1244], ["N", 0.3333, 1.0, 0.1244], ["N", 0.1667, 0.1667, 0.1244], ["N", 0.3333, 0.5, 0.1244], ["N", 0.5, 0.8333, 0.1244], ["N", 0.5, 0.3333, 0.1244], ["N", 0.6667, 0.6667, 0.1244], ["N", 0.8333, 1.0, 0.1244], ["N", 0.6667, 0.1667, 0.1244], ["N", 0.8333, 0.5, 0.1244], ["N", 0.0, 0.8333, 0.1244], ["N", 1.0, 0.3333, 0.1244], ["Ga", 0.1667, 0.6667, 0.1661], ["Ga", 0.3333, 1.0, 0.1661], ["Ga", 0.1667, 0.1667, 0.1661], ["Ga", 0.3333, 0.5, 0.1661], ["Ga", 0.5, 0.8333, 0.1661], ["Ga", 0.5, 0.3333, 0.1661], ["Ga", 0.6667, 0.6667, 0.1661], ["Ga", 0.8333, 1.0, 0.1661], ["Ga", 0.6667, 0.1667, 0.1661], ["Ga", 0.8333, 0.5, 0.1661], ["Ga", 0.0, 0.8333, 0.1661], ["Ga", 1.0, 0.3333, 0.1661], ["N", 0.0, 0.5, 0.1798], ["N", 0.1667, 0.8333, 0.1798], ["N", 0.0, 0.0, 0.1798], ["N", 0.1667, 0.3333, 0.1798], ["N", 0.3333, 0.6667, 0.1798], ["N", 0.3333, 0.1667, 0.1798], ["N", 0.5, 0.5, 0.1798], ["N", 0.6667, 0.8333, 0.1798], ["N", 0.5, 0.0, 0.1798], ["N", 0.6667, 0.3333, 0.1798], ["N", 0.8333, 0.6667, 0.1798], ["N", 0.8333, 0.1667, 0.1798], ["Ga", 0.0, 0.5, 0.2215], ["Ga", 0.1667, 0.8333, 0.2215], ["Ga", 0.0, 0.0, 0.2215], ["Ga", 0.1667, 0.3333, 0.2215], ["Ga", 0.3333, 0.6667, 0.2215], ["Ga", 0.3333, 0.1667, 0.2215], ["Ga", 0.5, 0.5, 0.2215], ["Ga", 0.6667, 0.8333, 0.2215], ["Ga", 0.5, 0.0, 0.2215], ["Ga", 0.6667, 0.3333, 0.2215], ["Ga", 0.8333, 0.6667, 0.2215], ["Ga", 0.8333, 0.1667, 0.2215], ["N", 0.1667, 0.6667, 0.2351], ["N", 0.3333, 1.0, 0.2351], ["N", 0.1667, 0.1667, 0.2351], ["N", 0.3333, 0.5, 0.2351], ["N", 0.5, 0.8333, 0.2351], ["N", 0.5, 0.3333, 0.2351], ["N", 0.6667, 0.6667, 0.2351], ["N", 0.8333, 1.0, 0.2351], ["N", 0.6667, 0.1667, 0.2351], ["N", 0.8333, 0.5, 0.2351], ["N", 0.0, 0.8333, 0.2351], ["N", 1.0, 0.3333, 0.2351], ["H", 0.3333, 1.0, 0.2569], ["H", 0.1667, 0.1667, 0.2569], ["H", 0.3333, 0.5, 0.2569], ["H", 0.5, 0.8333, 0.2569], ["H", 0.6667, 0.6667, 0.2569], ["H", 0.6667, 0.1667, 0.2569], ["H", 0.8333, 0.5, 0.2569], ["H", 0.0, 0.8333, 0.2569], ["H", 1.0, 0.3333, 0.2569], ["Al", 0.5206, 0.5084, 0.8936], ["N", 0.0639, 0.9981, 0.9584], ["O", 0.9702, 0.4664, 0.9605], ["O", 0.5869, 0.4324, 0.7429], ["B", 0.9864, 0.5753, 0.7399], ["Al", 0.4215, 0.2967, 0.7488], ["O", 0.4303, 0.7838, 0.8666], ["N", 0.3115, 0.5777, 0.7878], ["Al", 0.4701, 0.9977, 0.7866], ["O", 0.9923, 0.3252, 0.9099], ["Al", 0.8559, 0.7592, 0.893], ["O", 0.5374, 0.6469, 0.8275], ["Al", 0.4164, 0.0559, 0.8912], ["O", 0.8147, 0.7427, 0.8137], ["O", 0.3743, 0.4419, 0.7571], ["O", 0.3268, 0.143, 0.8841], ["B", 0.1719, 0.1327, 0.7114], ["O", 0.0325, 0.2927, 0.6864], ["O", 0.0777, 0.0291, 0.7295], ["N", 0.8356, 0.1492, 0.957], ["Al", 0.1818, 0.5493, 0.8192], ["B", 0.2003, 0.0973, 0.9545], ["Al", 0.714, 0.455, 0.7196], ["Al", 0.8254, 0.4842, 0.944], ["B", 0.6192, 0.9148, 0.6987], ["O", 0.3571, 0.699, 0.7261], ["B", 0.9106, 0.3053, 0.8297], ["N", 0.9629, 0.9615, 0.7885], ["O", 0.3238, 0.8855, 0.9116], ["O", 0.2657, 0.1689, 0.7814], ["O", 0.5003, 0.5603, 0.964], ["O", 0.3737, 0.5373, 0.6942], ["O", 0.7541, 0.0058, 0.6874], ["N", 0.4277, 0.3808, 0.8659], ["O", 0.6513, 0.8934, 0.6347], ["Al", 0.4586, 0.7239, 0.8074], ["O", 0.8941, 0.3094, 0.8609], ["O", 0.8516, 0.4711, 0.9078], ["Al", 0.1614, 0.7839, 0.8915], ["O", 0.3349, 0.6893, 0.9598], ["B", 0.3059, 0.9885, 0.6408], ["O", 0.2364, 0.7275, 0.8164], ["N", 0.3522, 0.6497, 0.6391], ["N", 0.3358, 0.3793, 0.8068], ["N", 0.271, 0.2613, 0.7251], ["B", 0.8729, 0.9711, 0.8634], ["Al", 0.1794, 0.8019, 0.7854], ["N", 0.2655, 0.1648, 0.8353], ["N", 0.5295, 0.9071, 0.8116], ["B", 0.2661, 0.3723, 0.7366], ["B", 0.414, 0.6691, 0.7022], ["Al", 0.2394, 0.5968, 0.7533], ["O", 0.0963, 0.6269, 0.7609], ["O", 0.1565, 0.2917, 0.6362], ["N", 0.1612, 0.8706, 0.6433], ["O", 0.2398, 0.8871, 0.8605], ["O", 0.9782, 0.4782, 0.7219], ["Al", 0.4777, 0.8401, 0.6503], ["O", 0.5366, 0.1693, 0.9166], ["B", 0.341, 0.2337, 0.8624], ["B", 0.7504, 0.2714, 0.6535], ["N", 0.7058, 0.0422, 0.9079], ["Al", 0.3127, 0.6173, 0.8813], ["N", 0.6723, 0.3161, 0.9587], ["N", 0.5427, 0.4883, 0.6431], ["O", 0.1879, 0.6573, 0.674], ["B", 0.8442, 0.9153, 0.7691], ["O", 0.3406, 0.9842, 0.8106], ["Al", 0.2071, 0.9805, 0.8337], ["Al", 0.3388, 0.8471, 0.9475], ["Al", 0.7305, 0.1507, 0.7106], ["O", 0.1434, 0.6105, 0.8863], ["O", 0.088, 0.4952, 0.6364], ["Al", 0.9968, 0.3265, 0.9476], ["O", 0.955, 0.0948, 0.8755], ["N", 0.5235, 0.78, 0.685], ["O", 0.8308, 0.8418, 0.7453], ["Al", 0.8069, 0.1493, 0.7731], ["B", 0.3406, 0.4627, 0.7844], ["N", 0.3374, 0.1907, 0.9567], ["Al", 0.8114, 0.0252, 0.6513], ["Al", 0.6775, 0.6698, 0.9467], ["N", 0.6856, 0.3462, 0.6408], ["O", 0.5034, 0.9906, 0.9604], ["O", 0.0017, 0.8014, 0.6914], ["O", 0.8887, 0.6171, 0.7359], ["B", 0.5956, 0.199, 0.751], ["O", 0.458, 0.1554, 0.7531], ["N", 0.8364, 0.2055, 0.6385], ["O", 0.692, 0.28, 0.7313], ["B", 0.6374, 0.437, 0.6563], ["Al", 0.0172, 0.8123, 0.9453], ["Al", 0.9741, 0.4538, 0.8894], ["O", 0.1734, 0.1079, 0.6839], ["O", 0.6352, 0.1357, 0.7721], ["Al", 0.3941, 0.8854, 0.7271], ["Al", 0.1185, 0.0255, 0.7664], ["Al", 0.1611, 0.7989, 0.6804], ["O", 0.1753, 0.8214, 0.9618], ["O", 0.7519, 0.9648, 0.7777], ["Al", 0.7221, 0.9974, 0.8173], ["N", 0.8384, 0.6564, 0.9591], ["O", 0.281, 0.8988, 0.7051], ["Al", 0.7147, 0.7374, 0.8432], ["Al", 0.977, 0.8412, 0.6545], ["O", 0.1781, 0.3889, 0.9595], ["O", 0.6757, 0.4701, 0.6843], ["N", 0.837, 0.1858, 0.812], ["O", 0.1053, 0.8619, 0.7582], ["Al", 0.3856, 0.8863, 0.8399], ["N", 0.4263, 0.9687, 0.6385], ["B", 0.943, 0.8457, 0.8057], ["O", 0.1705, 0.4199, 0.7385], ["N", 0.0141, 0.7775, 0.9078], ["O", 0.2699, 0.5236, 0.848], ["Al", 0.5977, 0.9373, 0.876], ["O", 0.5148, 0.0335, 0.8635], ["N", 0.9687, 0.0002, 0.641], ["O", 0.3473, 0.8614, 0.7643], ["N", 0.5793, 0.9813, 0.7195], ["O", 0.7546, 0.2593, 0.682], ["O", 0.8577, 0.6914, 0.6378], ["N", 0.3978, 0.5688, 0.9078], ["O", 0.3056, 0.1197, 0.6351], ["Al", 0.6536, 0.141, 0.9399], ["Al", 0.0115, 0.3421, 0.7189], ["O", 0.8745, 0.2, 0.7381], ["Al", 0.872, 0.1797, 0.8888], ["O", 0.0085, 0.432, 0.8188], ["Al", 0.5182, 0.2944, 0.9377], ["Al", 0.4625, 0.5778, 0.661], ["Al", 0.3481, 0.5426, 0.945], ["B", 0.2097, 0.6032, 0.6505], ["B", 0.287, 0.233, 0.8085], ["Al", 0.1576, 0.1395, 0.6493], ["Al", 0.3991, 0.4755, 0.8391], ["Al", 0.9695, 0.8193, 0.7297], ["O", 0.6868, 0.6393, 0.8756], ["O", 0.909, 0.8687, 0.8621], ["O", 0.5891, 0.4712, 0.9243], ["N", 0.7306, 0.9206, 0.8517], ["O", 0.6862, 0.8316, 0.9632], ["O", 0.7748, 0.8126, 0.9193], ["Al", 0.0235, 0.3229, 0.6513], ["O", 0.0686, 0.844, 0.8132], ["Al", 0.7709, 0.9648, 0.9367]]}, "structure_after_r2scan": {"lattice_angstrom": [[9.567, 5.524, 0.0], [-9.567, 5.524, 0.0], [0.0, 0.0, 46.902]], "sites_fractional": [["Ga", 0.0064, 0.5008, 0.5974], ["Ga", 0.1601, 0.8321, 0.6], ["Ga", 0.9887, 0.9954, 0.5989], ["Ga", 0.1688, 0.329, 0.5962], ["Ga", 0.3357, 0.6595, 0.5976], ["Ga", 0.3336, 0.1634, 0.5952], ["Ga", 0.508, 0.4946, 0.6027], ["Ga", 0.6628, 0.8372, 0.5967], ["Ga", 0.4901, 0.9985, 0.5991], ["Ga", 0.6669, 0.3327, 0.6009], ["Ga", 0.8326, 0.6669, 0.5999], ["Ga", 0.8283, 0.1728, 0.5976], ["N", 0.1698, 0.6696, 0.5857], ["N", 0.3255, 0.9944, 0.583], ["N", 0.1624, 0.1597, 0.5842], ["N", 0.3386, 0.494, 0.5852], ["N", 0.4944, 0.8322, 0.584], ["N", 0.5019, 0.3316, 0.5849], ["N", 0.6651, 0.668, 0.5858], ["N", 0.8299, 0.0045, 0.5841], ["N", 0.659, 0.1645, 0.5848], ["N", 0.837, 0.5002, 0.5858], ["N", 0.9977, 0.8341, 0.5846], ["N", 0.0025, 0.3338, 0.5838], ["Ga", 0.1674, 0.6681, 0.5433], ["Ga", 0.3323, 0.9985, 0.5424], ["Ga", 0.1656, 0.1649, 0.5426], ["Ga", 0.3354, 0.4993, 0.5433], ["Ga", 0.4992, 0.8339, 0.5428], ["Ga", 0.5013, 0.3343, 0.5433], ["Ga", 0.6663, 0.6663, 0.5438], ["Ga", 0.8333, 0.0008, 0.5427], ["Ga", 0.6648, 0.1665, 0.5433], ["Ga", 0.8336, 0.5001, 0.5437], ["Ga", 0.0, 0.8335, 0.5433], ["Ga", 0.0001, 0.3333, 0.5424], ["N", 0.0, 0.5, 0.5292], ["N", 0.1667, 0.8333, 0.5292], ["N", 0.0, 0.0, 0.5292], ["N", 0.1667, 0.3333, 0.5292], ["N", 0.3333, 0.6667, 0.5292], ["N", 0.3333, 0.1667, 0.5292], ["N", 0.5, 0.5, 0.5292], ["N", 0.6667, 0.8333, 0.5292], ["N", 0.5, 0.0, 0.5292], ["N", 0.6667, 0.3333, 0.5292], ["N", 0.8333, 0.6667, 0.5292], ["N", 0.8333, 0.1667, 0.5292], ["Ga", 0.0, 0.5, 0.4875], ["Ga", 0.1667, 0.8333, 0.4875], ["Ga", 0.0, 0.0, 0.4875], ["Ga", 0.1667, 0.3333, 0.4875], ["Ga", 0.3333, 0.6667, 0.4875], ["Ga", 0.3333, 0.1667, 0.4875], ["Ga", 0.5, 0.5, 0.4875], ["Ga", 0.6667, 0.8333, 0.4875], ["Ga", 0.5, 0.0, 0.4875], ["Ga", 0.6667, 0.3333, 0.4875], ["Ga", 0.8333, 0.6667, 0.4875], ["Ga", 0.8333, 0.1667, 0.4875], ["N", 0.1667, 0.6667, 0.4738], ["N", 0.3333, 1.0, 0.4738], ["N", 0.1667, 0.1667, 0.4738], ["N", 0.3333, 0.5, 0.4738], ["N", 0.5, 0.8333, 0.4738], ["N", 0.5, 0.3333, 0.4738], ["N", 0.6667, 0.6667, 0.4738], ["N", 0.8333, 1.0, 0.4738], ["N", 0.6667, 0.1667, 0.4738], ["N", 0.8333, 0.5, 0.4738], ["N", 0.0, 0.8333, 0.4738], ["N", 1.0, 0.3333, 0.4738], ["Ga", 0.1667, 0.6667, 0.4321], ["Ga", 0.3333, 1.0, 0.4321], ["Ga", 0.1667, 0.1667, 0.4321], ["Ga", 0.3333, 0.5, 0.4321], ["Ga", 0.5, 0.8333, 0.4321], ["Ga", 0.5, 0.3333, 0.4321], ["Ga", 0.6667, 0.6667, 0.4321], ["Ga", 0.8333, 1.0, 0.4321], ["Ga", 0.6667, 0.1667, 0.4321], ["Ga", 0.8333, 0.5, 0.4321], ["Ga", 0.0, 0.8333, 0.4321], ["Ga", 1.0, 0.3333, 0.4321], ["N", 0.0, 0.5, 0.4185], ["N", 0.1667, 0.8333, 0.4185], ["N", 0.0, 0.0, 0.4185], ["N", 0.1667, 0.3333, 0.4185], ["N", 0.3333, 0.6667, 0.4185], ["N", 0.3333, 0.1667, 0.4185], ["N", 0.5, 0.5, 0.4185], ["N", 0.6667, 0.8333, 0.4185], ["N", 0.5, 0.0, 0.4185], ["N", 0.6667, 0.3333, 0.4185], ["N", 0.8333, 0.6667, 0.4185], ["N", 0.8333, 0.1667, 0.4185], ["Ga", 0.0, 0.5, 0.3767], ["Ga", 0.1667, 0.8333, 0.3767], ["Ga", 0.0, 0.0, 0.3767], ["Ga", 0.1667, 0.3333, 0.3767], ["Ga", 0.3333, 0.6667, 0.3767], ["Ga", 0.3333, 0.1667, 0.3767], ["Ga", 0.5, 0.5, 0.3767], ["Ga", 0.6667, 0.8333, 0.3767], ["Ga", 0.5, 0.0, 0.3767], ["Ga", 0.6667, 0.3333, 0.3767], ["Ga", 0.8333, 0.6667, 0.3767], ["Ga", 0.8333, 0.1667, 0.3767], ["N", 0.1667, 0.6667, 0.3631], ["N", 0.3333, 1.0, 0.3631], ["N", 0.1667, 0.1667, 0.3631], ["N", 0.3333, 0.5, 0.3631], ["N", 0.5, 0.8333, 0.3631], ["N", 0.5, 0.3333, 0.3631], ["N", 0.6667, 0.6667, 0.3631], ["N", 0.8333, 1.0, 0.3631], ["N", 0.6667, 0.1667, 0.3631], ["N", 0.8333, 0.5, 0.3631], ["N", 0.0, 0.8333, 0.3631], ["N", 1.0, 0.3333, 0.3631], ["H", 0.3333, 1.0, 0.3413], ["H", 0.1667, 0.1667, 0.3413], ["H", 0.3333, 0.5, 0.3413], ["H", 0.5, 0.8333, 0.3413], ["H", 0.6667, 0.6667, 0.3413], ["H", 0.6667, 0.1667, 0.3413], ["H", 0.8333, 0.5, 0.3413], ["H", 0.0, 0.8333, 0.3413], ["H", 1.0, 0.3333, 0.3413], ["Ga", 0.9971, 0.4978, 0.0], ["Ga", 0.1666, 0.8335, 0.0015], ["Ga", 0.0074, 0.0023, 0.9983], ["Ga", 0.1694, 0.3403, 0.9995], ["Ga", 0.334, 0.6715, 0.0004], ["Ga", 0.3391, 0.1747, 0.9987], ["Ga", 0.5006, 0.5073, 0.0015], ["Ga", 0.6693, 0.8347, 0.0018], ["Ga", 0.5034, 0.0024, 0.0005], ["Ga", 0.6693, 0.3314, 0.9985], ["Ga", 0.8334, 0.6637, 0.9998], ["Ga", 0.8319, 0.1601, 0.9978], ["N", 0.1651, 0.665, 0.0137], ["N", 0.3354, 0.0041, 0.013], ["N", 0.1705, 0.1732, 0.0128], ["N", 0.3323, 0.5044, 0.0141], ["N", 0.501, 0.8349, 0.014], ["N", 0.5037, 0.3389, 0.0129], ["N", 0.67, 0.6684, 0.0147], ["N", 0.8403, 0.0006, 0.0134], ["N", 0.6692, 0.1653, 0.0137], ["N", 0.8331, 0.4982, 0.0142], ["N", 0.0005, 0.8336, 0.0137], ["N", 0.9987, 0.3309, 0.0129], ["Ga", 0.166, 0.6658, 0.0554], ["Ga", 0.334, 0.0011, 0.0551], ["Ga", 0.167, 0.1675, 0.0547], ["Ga", 0.3327, 0.5003, 0.0556], ["Ga", 0.5001, 0.8336, 0.0556], ["Ga", 0.5008, 0.3338, 0.0549], ["Ga", 0.6677, 0.6669, 0.0558], ["Ga", 0.8353, 0.0011, 0.055], ["Ga", 0.6677, 0.1669, 0.055], ["Ga", 0.833, 0.4997, 0.0553], ["Ga", 0.9993, 0.8334, 0.0552], ["Ga", 0.9994, 0.3325, 0.0547], ["N", 0.0, 0.5, 0.069], ["N", 0.1667, 0.8333, 0.069], ["N", 0.0, 0.0, 0.069], ["N", 0.1667, 0.3333, 0.069], ["N", 0.3333, 0.6667, 0.069], ["N", 0.3333, 0.1667, 0.069], ["N", 0.5, 0.5, 0.069], ["N", 0.6667, 0.8333, 0.069], ["N", 0.5, 0.0, 0.069], ["N", 0.6667, 0.3333, 0.069], ["N", 0.8333, 0.6667, 0.069], ["N", 0.8333, 0.1667, 0.069], ["Ga", 0.0, 0.5, 0.1107], ["Ga", 0.1667, 0.8333, 0.1107], ["Ga", 0.0, 0.0, 0.1107], ["Ga", 0.1667, 0.3333, 0.1107], ["Ga", 0.3333, 0.6667, 0.1107], ["Ga", 0.3333, 0.1667, 0.1107], ["Ga", 0.5, 0.5, 0.1107], ["Ga", 0.6667, 0.8333, 0.1107], ["Ga", 0.5, 0.0, 0.1107], ["Ga", 0.6667, 0.3333, 0.1107], ["Ga", 0.8333, 0.6667, 0.1107], ["Ga", 0.8333, 0.1667, 0.1107], ["N", 0.1667, 0.6667, 0.1244], ["N", 0.3333, 1.0, 0.1244], ["N", 0.1667, 0.1667, 0.1244], ["N", 0.3333, 0.5, 0.1244], ["N", 0.5, 0.8333, 0.1244], ["N", 0.5, 0.3333, 0.1244], ["N", 0.6667, 0.6667, 0.1244], ["N", 0.8333, 1.0, 0.1244], ["N", 0.6667, 0.1667, 0.1244], ["N", 0.8333, 0.5, 0.1244], ["N", 0.0, 0.8333, 0.1244], ["N", 1.0, 0.3333, 0.1244], ["Ga", 0.1667, 0.6667, 0.1661], ["Ga", 0.3333, 1.0, 0.1661], ["Ga", 0.1667, 0.1667, 0.1661], ["Ga", 0.3333, 0.5, 0.1661], ["Ga", 0.5, 0.8333, 0.1661], ["Ga", 0.5, 0.3333, 0.1661], ["Ga", 0.6667, 0.6667, 0.1661], ["Ga", 0.8333, 1.0, 0.1661], ["Ga", 0.6667, 0.1667, 0.1661], ["Ga", 0.8333, 0.5, 0.1661], ["Ga", 0.0, 0.8333, 0.1661], ["Ga", 1.0, 0.3333, 0.1661], ["N", 0.0, 0.5, 0.1798], ["N", 0.1667, 0.8333, 0.1798], ["N", 0.0, 0.0, 0.1798], ["N", 0.1667, 0.3333, 0.1798], ["N", 0.3333, 0.6667, 0.1798], ["N", 0.3333, 0.1667, 0.1798], ["N", 0.5, 0.5, 0.1798], ["N", 0.6667, 0.8333, 0.1798], ["N", 0.5, 0.0, 0.1798], ["N", 0.6667, 0.3333, 0.1798], ["N", 0.8333, 0.6667, 0.1798], ["N", 0.8333, 0.1667, 0.1798], ["Ga", 0.0, 0.5, 0.2215], ["Ga", 0.1667, 0.8333, 0.2215], ["Ga", 0.0, 0.0, 0.2215], ["Ga", 0.1667, 0.3333, 0.2215], ["Ga", 0.3333, 0.6667, 0.2215], ["Ga", 0.3333, 0.1667, 0.2215], ["Ga", 0.5, 0.5, 0.2215], ["Ga", 0.6667, 0.8333, 0.2215], ["Ga", 0.5, 0.0, 0.2215], ["Ga", 0.6667, 0.3333, 0.2215], ["Ga", 0.8333, 0.6667, 0.2215], ["Ga", 0.8333, 0.1667, 0.2215], ["N", 0.1667, 0.6667, 0.2351], ["N", 0.3333, 1.0, 0.2351], ["N", 0.1667, 0.1667, 0.2351], ["N", 0.3333, 0.5, 0.2351], ["N", 0.5, 0.8333, 0.2351], ["N", 0.5, 0.3333, 0.2351], ["N", 0.6667, 0.6667, 0.2351], ["N", 0.8333, 1.0, 0.2351], ["N", 0.6667, 0.1667, 0.2351], ["N", 0.8333, 0.5, 0.2351], ["N", 0.0, 0.8333, 0.2351], ["N", 1.0, 0.3333, 0.2351], ["H", 0.3333, 1.0, 0.2569], ["H", 0.1667, 0.1667, 0.2569], ["H", 0.3333, 0.5, 0.2569], ["H", 0.5, 0.8333, 0.2569], ["H", 0.6667, 0.6667, 0.2569], ["H", 0.6667, 0.1667, 0.2569], ["H", 0.8333, 0.5, 0.2569], ["H", 0.0, 0.8333, 0.2569], ["H", 1.0, 0.3333, 0.2569], ["Al", 0.5138, 0.5077, 0.8929], ["N", 0.0596, 0.9986, 0.9581], ["O", 0.9649, 0.4651, 0.9604], ["O", 0.5785, 0.4244, 0.7451], ["B", 0.9799, 0.5731, 0.7399], ["Al", 0.4104, 0.2903, 0.7509], ["O", 0.4218, 0.7845, 0.8665], ["N", 0.2999, 0.5713, 0.7874], ["Al", 0.4619, 0.0031, 0.7861], ["O", 0.9864, 0.325, 0.9097], ["Al", 0.8486, 0.7598, 0.892], ["O", 0.5228, 0.6491, 0.8274], ["Al", 0.4086, 0.0575, 0.8913], ["O", 0.8032, 0.7376, 0.8134], ["O", 0.3671, 0.4375, 0.7571], ["O", 0.3153, 0.1401, 0.8839], ["B", 0.1668, 0.1294, 0.7113], ["O", 0.0325, 0.2919, 0.6861], ["O", 0.0686, 0.0268, 0.7291], ["N", 0.8307, 0.1483, 0.9567], ["Al", 0.1714, 0.5436, 0.8189], ["B", 0.1956, 0.0984, 0.954], ["Al", 0.7023, 0.4506, 0.7204], ["Al", 0.8212, 0.4844, 0.9437], ["B", 0.6122, 0.913, 0.6987], ["O", 0.3485, 0.6954, 0.7259], ["B", 0.9032, 0.3037, 0.8295], ["N", 0.9544, 0.955, 0.7881], ["O", 0.3157, 0.887, 0.9114], ["O", 0.2571, 0.168, 0.781], ["O", 0.4949, 0.5606, 0.9639], ["O", 0.367, 0.5345, 0.694], ["O", 0.7471, 0.0048, 0.6873], ["N", 0.4198, 0.3784, 0.8656], ["O", 0.6487, 0.8916, 0.6347], ["Al", 0.4368, 0.7253, 0.808], ["O", 0.8868, 0.3083, 0.8608], ["O", 0.8437, 0.4669, 0.9077], ["Al", 0.1536, 0.7839, 0.8912], ["O", 0.3303, 0.6898, 0.9595], ["B", 0.303, 0.9862, 0.6408], ["O", 0.2416, 0.7261, 0.8164], ["N", 0.3492, 0.6473, 0.6388], ["N", 0.3273, 0.3773, 0.8069], ["N", 0.2661, 0.2569, 0.7251], ["B", 0.865, 0.9702, 0.8628], ["Al", 0.1753, 0.8027, 0.7851], ["N", 0.253, 0.1612, 0.8351], ["N", 0.5212, 0.9117, 0.8116], ["B", 0.2596, 0.3673, 0.7366], ["B", 0.4066, 0.666, 0.7023], ["Al", 0.2291, 0.5901, 0.7528], ["O", 0.0891, 0.6248, 0.761], ["O", 0.1537, 0.2893, 0.636], ["N", 0.1576, 0.8679, 0.6431], ["O", 0.229, 0.8837, 0.8599], ["O", 0.9769, 0.4791, 0.7216], ["Al", 0.4746, 0.8374, 0.6502], ["O", 0.5295, 0.1699, 0.9166], ["B", 0.3295, 0.2311, 0.8622], ["B", 0.7486, 0.2711, 0.6538], ["N", 0.6983, 0.042, 0.9076], ["Al", 0.3049, 0.6176, 0.8809], ["N", 0.6674, 0.3165, 0.9585], ["N", 0.5391, 0.487, 0.6431], ["O", 0.1854, 0.6567, 0.6736], ["B", 0.8353, 0.9108, 0.7688], ["O", 0.3258, 0.9794, 0.8099], ["Al", 0.1928, 0.9758, 0.8334], ["Al", 0.3329, 0.8473, 0.9471], ["Al", 0.7226, 0.1486, 0.7107], ["O", 0.1357, 0.6102, 0.8864], ["O", 0.0847, 0.4934, 0.6362], ["Al", 0.9915, 0.3257, 0.9472], ["O", 0.9466, 0.0928, 0.8756], ["N", 0.5171, 0.7769, 0.6851], ["O", 0.8222, 0.8371, 0.745], ["Al", 0.8037, 0.1483, 0.7729], ["B", 0.3326, 0.4598, 0.7842], ["N", 0.333, 0.192, 0.9567], ["Al", 0.8081, 0.0237, 0.6517], ["Al", 0.6712, 0.6684, 0.946], ["N", 0.6826, 0.3449, 0.641], ["O", 0.4975, 0.99, 0.9601], ["O", 0.9962, 0.7977, 0.6913], ["O", 0.8803, 0.6126, 0.7359], ["B", 0.591, 0.1983, 0.7518], ["O", 0.4521, 0.1502, 0.7557], ["N", 0.8344, 0.2044, 0.6384], ["O", 0.6801, 0.2751, 0.7306], ["B", 0.6323, 0.4343, 0.6568], ["Al", 0.0112, 0.8125, 0.9447], ["Al", 0.967, 0.4524, 0.889], ["O", 0.1717, 0.1043, 0.6838], ["O", 0.6344, 0.1366, 0.7722], ["Al", 0.387, 0.8817, 0.7273], ["Al", 0.1104, 0.0226, 0.7659], ["Al", 0.1559, 0.796, 0.6805], ["O", 0.1696, 0.8206, 0.9615], ["O", 0.7453, 0.9626, 0.7774], ["Al", 0.7121, 0.9955, 0.8168], ["N", 0.8333, 0.6563, 0.9589], ["O", 0.2756, 0.8967, 0.705], ["Al", 0.7013, 0.7351, 0.8422], ["Al", 0.9728, 0.8388, 0.6545], ["O", 0.1732, 0.3891, 0.9594], ["O", 0.6668, 0.466, 0.685], ["N", 0.8343, 0.1842, 0.8118], ["O", 0.1004, 0.8609, 0.7576], ["Al", 0.378, 0.8891, 0.8399], ["N", 0.4232, 0.966, 0.6382], ["B", 0.9326, 0.8387, 0.8053], ["O", 0.1621, 0.413, 0.7385], ["N", 0.0056, 0.7767, 0.9074], ["O", 0.2583, 0.5196, 0.8482], ["Al", 0.5893, 0.9376, 0.8755], ["O", 0.506, 0.0345, 0.8636], ["N", 0.9655, 0.9991, 0.641], ["O", 0.3417, 0.8603, 0.7642], ["N", 0.5715, 0.9788, 0.7193], ["O", 0.7556, 0.2596, 0.6821], ["O", 0.8534, 0.6896, 0.6376], ["N", 0.3926, 0.5696, 0.9073], ["O", 0.302, 0.1169, 0.6349], ["Al", 0.6476, 0.141, 0.9394], ["Al", 0.0056, 0.3399, 0.7183], ["O", 0.868, 0.1996, 0.7376], ["Al", 0.8655, 0.1792, 0.8885], ["O", 0.9973, 0.4328, 0.8187], ["Al", 0.5136, 0.2965, 0.9374], ["Al", 0.4591, 0.5764, 0.6614], ["Al", 0.3432, 0.5426, 0.9444], ["B", 0.207, 0.6019, 0.6502], ["B", 0.2772, 0.2314, 0.8085], ["Al", 0.1551, 0.1381, 0.6496], ["Al", 0.3897, 0.4749, 0.8391], ["Al", 0.9625, 0.8167, 0.7294], ["O", 0.6787, 0.6386, 0.8747], ["O", 0.902, 0.8686, 0.8613], ["O", 0.584, 0.4737, 0.924], ["N", 0.7224, 0.9202, 0.8514], ["O", 0.6816, 0.8312, 0.963], ["O", 0.7678, 0.8124, 0.9187], ["Al", 0.0213, 0.3212, 0.6512], ["O", 0.0576, 0.8345, 0.8127], ["Al", 0.7628, 0.9634, 0.9361]]}, "definitions": "The barrier for holes is the channel's valence edge less the insulator's, and that for electrons is the insulator's conduction edge less the channel's. By our own rule, the glass's valence edge passes over one filled level for every 20 anions, which in oxides usually puts it 0.2 to 0.7 eV under the highest, and with nitrogen can put it further. Its conduction edge passes over up to as many empty levels that are spread over fewer than ten atoms.", "run_times": ["r²SCAN and HSE06 on the channel's crystal (4 atoms): 11 s on 16 vCPUs (Intel Xeon).", "melt, quench and vibrations of the glass with PET-MAD, 6 runs (129 atoms): 2,514 to 3,375 s each on 4 vCPUs (AMD EPYC).", "r²SCAN relaxation of the glass in the DFT code, 6 runs (129 atoms): 149 to 229 s each on 16 vCPUs (AMD EPYC, Intel Xeon).", "levels of the glass in the DFT code, once with HSE06 and twice with dielectric-dependent PBE0, 6 runs (129 atoms): 177 to 288 s each on 16 vCPUs (AMD EPYC, Intel Xeon).", "melt and quench of the insulator on the channel with PET-MAD, 10 runs (314 atoms): 921 to 5,056 s each on 16 vCPUs (AMD EPYC, Intel Xeon).", "r²SCAN relaxation of the stack in the DFT code, 10 runs (404 atoms): 384 to 1,443 s each on 16 vCPUs (AMD EPYC, Intel Xeon)."]}